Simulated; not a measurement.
{"formula": "Mg5(BO3)3F", "space_group": "Pnma", "property": "point defect", "of": {"defect": "interstitial F"}, "method": {"name": "r²SCAN supercell at one k-point, searched from several starting structures in PBEsol, corrected for its size, and set against HSE06's band edges", "program": "VASP 6.6.1, with our DFT code for the band edges and the permittivity, and pydefect 0.10.1 for the correction", "known_error": "This sort of defect wasn't checked systematically, but donors' levels deeper than 0.1 eV were 0.4 eV from measured ones on average, and anion vacancies' 0.6 eV; formation energies were 0.5 eV off for Schottky and Frenkel pairs, nearly all in halides, and a like calculation of neutral oxygen vacancies was 0.8 eV off."}, "notes": ["Charges from +1 to −1 were calculated, in a supercell of 144 atoms whose images lie 9.1 Å apart. There, at one mean-value k-point, away from Γ, VASP relaxed nine defect structures with PBEsol, and then, with r²SCAN, the best at each charge that the defect held. A relaxation stops, often at its first step in the second functional, once it is predicted to gain under 4 meV more in the first or 8 meV in the second, and that gain is counted. One that runs out of steps may have up to 50 meV left. The size correction (after Kumagai and Oba) uses a static permittivity of 6.5 to 7.2 by axis.", "The remaining notes are on the crystal's structure and ground state.", "The gap in r²SCAN is typically 20 to 30% too narrow, by our tests."], "caution": "Some of these results are doubtful; see the notes after them.", "structure": {"cell": {"a": 10.046, "b": 14.822, "c": 4.528}, "sites": [["Mg", "4c", 0.0808, 0.25, 0.0027], ["Mg", "8d", 0.1312, 0.0571, 0.4996], ["Mg", "8d", 0.1515, 0.6487, 0.4891], ["B", "4c", 0.2223, 0.25, 0.4538], ["B", "8d", 0.0743, 0.576, 0.0354], ["O", "4c", 0.2537, 0.25, 0.7486], ["O", "8d", 0.0079, 0.1352, 0.8112], ["O", "8d", 0.0542, 0.5546, 0.7431], ["O", "8d", 0.1845, 0.5455, 0.194], ["O", "8d", 0.2007, 0.171, 0.2975], ["F", "4c", 0.4427, 0.25, 0.1849]], "relaxed_in": "r²SCAN", "starting_structure": "a calculated one from the Materials Project"}, "values": {"host_band_gap_eV": 7.27, "stable_charges": [1, 0, -1], "transition_levels": [{"charges": "+1/0", "above_valence_band_eV": 0.34, "below_conduction_band_eV": 6.93}, {"charges": "0/-1", "above_valence_band_eV": 2.0, "below_conduction_band_eV": 5.26}], "formation_energy_with_fermi_level_at_valence_band_top_eV": {"+1": 3.16, "0": 3.5, "-1": 5.5}, "formation_energy_with_fermi_level_in_mid_gap_eV": 1.87, "growth_for_these_energies": {"favours_the_defect": "most", "chemical_potentials_from_elements_at_0_K_eV": {"F": -3.32}, "in_equilibrium_with": ["O₂ gas at 1000 K and 1 bar", "solid Mg₃(BO₃)F₃ from the Materials Project", "solid Mg₂B₂O₅ from the Materials Project"]}, "opposite_growth": {"chemical_potentials_from_elements_at_0_K_eV": {"F": -5.26}, "in_equilibrium_with": ["solid Mg₃(BO₃)₂ from the Materials Project", "solid B₆O from the Materials Project", "solid MgO from the Materials Project"], "adds_to_formation_energy_eV": 1.94}, "unpaired_electrons": {"+1": 0, "0": 1, "-1": 0}, "capture_of_a_carrier": {"charge_before": 0, "captures": "electron", "zero_phonon_line_eV": 5.26, "relaxation_energy_eV": 2.02, "mean_phonon_energy_meV": null, "huang_rhys_factor": null, "classical_barrier_to_nonradiative_capture_eV": null, "emission_peak_if_radiative_eV": 3.24, "emission_width_at_300_K_eV": 1.05}}, "ground_state": {"method": "r²SCAN", "program": "our DFT code", "energy_above_hull_meV_per_atom": 0, "magnetic_order": "none"}, "notes_on_the_results": {"notes": ["Aligned by the mean electrostatic potential, HSE06's valence-band top lies 0.90 eV below r²SCAN's, and its conduction-band bottom 0.21 eV above r²SCAN's, whose gap is 6.15 eV with the supercell's settings. Unless it is said below, a deep level stays put while those edges move, so its depth changes by that edge's shift.", "At a charge of −1, it has 3 Mg at 2.00 Å, 1 F at 2.19 Å, 2 O at 2.33 Å and 1 B at 2.38 Å, and one F atom has moved 0.9 Å away from it. At a charge of 0, with one unpaired electron and 85% of the atoms' spin on one O and one F, it has 2 Mg at 1.87 to 1.93 Å and 1 O at 2.01 Å. At a charge of +1, it has 2 Mg at 1.92 to 1.97 Å and 2 O at 2.12 to 2.18 Å.", "From its element at 0 K, whatever else that would form, it costs 3.32 eV less.", "At a charge of 0 the defect can capture an electron from the conduction-band bottom, which frees 5.26 eV. The atoms then rearrange, by 23.3 amu^½ Å in mass-weighted distance, and give 2.02 eV to phonons, so the emission peaks at 3.24 eV. Of that relaxation, 0.40 eV is the correction for the cell's size, mostly for the ions' polarisation beyond it. The motion and its forces are only those within the cell. An atom moves by 1.5 Å or more, so that distance is too long if a like site lies nearer. By the forces that set off that motion, the phonons' mean energy is 94 meV, and so the Huang–Rhys factor is 21. That makes the band 1.03 eV wide at half its height in the cold, and 1.05 eV at 300 K. The two states' parabolas cross 1.3 eV up, which is the classical barrier to capture without light. Any error in HSE06's gap passes into these energies. One pair of parabolas doesn't describe so long a move, so the phonons' energy, the Huang–Rhys factor and the barrier can't be trusted. The electron is taken from its band's edge, though by this method it first traps itself in this crystal, by 0.73 eV, which would lower the zero-phonon line by as much. In our tests in GaN, this method's emission peaks were 0.15 to 0.9 eV too low.", "F₂ and O₂ are taken as no richer than at 1000 K and 1 bar, and all else is at 0 K. With the Fermi level less than 1.77 eV below the conduction-band bottom its energy is below zero, so it would form until it had pushed the Fermi level back.", "The level (+1/0) lies inside r²SCAN's own valence band, and would leave the gap if it moved with that edge to HSE06's. By this method, the last hole at a charge of +1 is bound hardly more deeply, if at all, than one that traps itself in the perfect crystal, which gains 0.96 eV with its self-interaction avoided. So it may belong or pass to the host, and that charge may not be stable. Each charge's spin was chosen at a k-point that splits degenerate levels, and in PBEsol unless another came close there, so a higher one may be the true one. Only its likeliest places were calculated, so a lower one may have been missed. Only the nearest neighbours are listed, so longer bonds may be left out. HSE06 often makes so wide a gap too narrow, by a few tenths of an eV or, in the widest, by over 2 eV, so levels may lie further from one edge or both than is given, and one just inside the true gap may be missed. The edges' error also passes into the formation energies of charged states, and of those with a shallow or localised carrier."]}, "run_times": {"this_property": ["Our DFT code, r²SCAN single point (72 atoms, 16 k-points): 11 s on 16 vCPUs (AMD EPYC).", "Our DFT code, HSE06 single point with band energies (72 atoms, 8 k-points, bands at 1 k-point): 3.1 min on 32 vCPUs (AMD EPYC).", "Our DFT code, r²SCAN single point with band energies (72 atoms, 32 k-points, bands at 4 k-points): 20 s on 16 vCPUs (AMD EPYC).", "Our DFT code, r²SCAN DFPT Γ-point phonons, permittivity and Born charges with their ground state (72 atoms, 16 k-points, further k-points of its own for the field's response): 5.1 min on 16 vCPUs (AMD EPYC).", "pydefect, finite-size charge corrections, 11 runs: 3 to 4 s each on 4 vCPUs (AMD EPYC), summing to 34 s.", "Its runs, timed or not, include those on the perfect crystal, and any on an element, but not those behind its hull of competing phases."]}}